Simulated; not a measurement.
{"formula": "Ti4GeSi3", "space_group": "P2_1/m", "property": "electron–phonon coupling and superconductivity", "method": {"name": "Harmonic phonons and their coupling to the electrons by linear response in r²SCAN, without spin–orbit coupling, and then the isotropic Eliashberg equations, with an assumed μ* of 0.13, the conventional value (arXiv:cond-mat/9604124), which we take at the phonons' root mean square energy", "program": "dft", "known_error": "In our tests on 39 superconductors it gave 0.3 to 5.5 times the measured transition temperature, and typically 1.3 times, on 20 its λ was typically 1.5 times the value inferred from experiment, and a few metals that hardly superconduct, or don't, got transitions of up to 12 K."}, "notes": ["The mesh of phonons stands for a supercell 12 Å wide. The electrons' smearing of 0.4 eV, with which the phonons were calculated, can hide a weak charge-density wave.", "A transition temperature of zero means that none was found down to 0.1 K."], "structure": {"cell": {"a": 5.018, "b": 3.649, "c": 13.133, "beta": 90.07}, "sites": [["Ti", "2e", 0.1252, 0.25, 0.0842], ["Ti", "2e", 0.1288, 0.25, 0.5871], ["Ti", "2e", 0.3662, 0.25, 0.8399], ["Ti", "2e", 0.3715, 0.25, 0.3413], ["Ge", "2e", 0.847, 0.25, 0.7737], ["Si", "2e", 0.6423, 0.25, 0.0223], ["Si", "2e", 0.6446, 0.25, 0.5214], ["Si", "2e", 0.8465, 0.25, 0.2735]], "relaxed_in": "r²SCAN", "starting_structure": "an ordered model of a disordered alloy, made by putting other elements into a structure from the Materials Project or the Crystallography Open Database and relaxing it with the learned potential PET-OMat"}, "values": {"electron_phonon_coupling_lambda": 0.12, "lambda_by_the_element_that_moves": {"Ti": 0.07, "Ge": 0.02, "Si": 0.04}, "three_lowest_branches_share_of_lambda_percent": 8, "most_strongly_coupled_share_of_the_zone_that_gives_half_of_lambda_percent": 38, "superconducting_temperature_K": 0.0, "superconducting_temperature_at_other_mu_star_K": {"0.10": 0, "0.16": 0}, "superconducting_temperature_anisotropic_K": 0.0, "sommerfeld_coefficient_with_phonon_enhancement_mJ_per_K2_per_mol_of_formula_units": 4.9, "states_of_both_spins_at_fermi_level_per_eV_per_atom": 0.23, "plasma_energy_eV": 2.3, "root_mean_square_fermi_speed_1e6_m_per_s": 0.36, "coupling_weighted_logarithmic_mean_phonon_energy_meV": 28, "coupling_weighted_root_mean_square_phonon_energy_meV": 32, "lambda_times_mean_square_phonon_energy_meV2": 130, "phonon_energy_below_which_half_of_lambda_lies_meV": 29, "highest_phonon_energy_meV": 58}, "ground_state": {"method": "r²SCAN", "program": "dft", "energy_above_hull_meV_per_atom": 14, "magnetic_order": "none"}, "notes_on_the_results": {"notes": ["With an eighth of the points on the mesh for the Fermi surface, λ comes out 6% lower. That is usually mostly the coarser mesh's own error, and no error bar. The full mesh's density of states is within 3% of the converged one. The phonons' own mesh wasn't refined. The phonons were calculated directly at only some of the wavevectors that would double the primitive cell, so an instability there could be missed. They are only interpolated at q = (0, 0, 0.5), q = (0, 0.5, 0.5), q = (0.5, 0, −0.5) and q = (0.5, 0.5, −0.5) in the reciprocal axes of the cell that is given."]}, "run_times": {"this_property": ["r²SCAN single point (16 atoms, 40 k-points): 8 s on 4 vCPUs (AMD EPYC).", "r²SCAN single point (16 atoms, 360 k-points): 13 s on 16 vCPUs (AMD EPYC).", "r²SCAN relaxation (16 atoms, 160 k-points, 2 steps): 7 s on 16 vCPUs (AMD EPYC).", "r²SCAN DFPT electron–phonon coupling with its ground state, Boltzmann resistivity and Eliashberg equations (16 atoms, 216 k-points, 8-point q-mesh, 4,096-point fine k- and q-mesh): 3.1 h on 60 vCPUs (AMD EPYC).", "Together these used 188 vCPU-hours."]}}